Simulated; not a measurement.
{"formula": "RbNaZrCl6", "space_group": "P-31c", "property": "relaxed structure and formation energy", "method": {"name": "r²SCAN+rVV10", "program": "dft"}, "notes": ["A learned potential took the relaxation's first steps, and DFT finished it. No distortion of lower symmetry was looked for, except any that an order of spins or orbitals brings, so the crystal may be unstable against one.", "The hull is built from a list of measured and predicted phases of these elements, in the same method. Most of those were relaxed by a learned potential and then loosely by DFT, which in a few left the potential's cell as it was.", "In our tests the cohesive energies of 22 transition metals missed by 0.4 eV per atom on average, and a compound carries its elements' errors in proportion.", "Our list of phases has no other structure of this formula, so none was compared.", "The gap of a halide in r²SCAN+rVV10 is typically 25 to 35% too narrow, by our tests."], "values": {"formation_energy_eV_per_atom": -2.231, "energy_above_hull_meV_per_atom": 34, "cohesive_energy_eV_per_atom": 3.99, "band_gap_eV": 4.26, "gap_is_direct": false, "least_direct_gap_eV": 4.28, "density_g_per_cm3": 2.45, "volume_Å3_per_atom": 31.08, "magnetic_order": "none", "dimensions_of_bonding": 3, "is_polar": false, "nearest_neighbours_Å": {"Zr–Cl": 2.48, "Na–Cl": 2.76, "Rb–Cl": 3.23}, "neighbours": {"Rb": "6 Cl at 3.23 Å [RbCl₆ octahedron]", "Na": "6 Cl at 2.76 Å [NaCl₆ octahedron, angles 76 to 96°]", "Zr": "6 Cl at 2.48 Å [ZrCl₆ octahedron, angles 86 to 96°]", "Cl": "1 Zr at 2.48 Å, 1 Na at 2.76 Å and 1 Rb at 3.23 Å"}, "shortest_distances_of_other_pairs_Å": {"Na–Zr": 3.99}, "lowest_mixture_of_other_formulas": [{"formula": "Na2ZrCl6", "space_group": "Pnnm", "share_of_atoms": 0.5, "formation_energy_eV_per_atom": -2.181, "structure_is_from": "Alexandria"}, {"formula": "Rb2ZrCl6", "space_group": "Fm-3m", "share_of_atoms": 0.5, "formation_energy_eV_per_atom": -2.348, "structure_is_from": "the Materials Project"}], "energy_above_that_mixture_meV_per_atom": 34}, "structure": {"cell": {"a": 6.917, "c": 13.5}, "sites": [["Rb", "2b", 0, 0, 0], ["Na", "2c", "1/3", "2/3", 0.25], ["Zr", "2d", "2/3", "1/3", 0.25], ["Cl", "12i", 0.0305, 0.3887, 0.643]], "relaxed_in": "r²SCAN+rVV10", "before_relaxation": {"source": "a calculated one from the Alexandria database", "space_group": "P-31c", "cell": {"a": 7.084, "c": 14.061}, "sites": [["Rb", "2b", 0, 0, 0], ["Na", "2c", "1/3", "2/3", 0.25], ["Zr", "2d", "2/3", "1/3", 0.25], ["Cl", "12i", 0.036, 0.3907, 0.6469]]}}, "notes_on_the_results": {"notes": ["Through its 6 Cl, Na shares edges with 3 Zr. Through its 6 Cl, Zr shares edges with 3 Na. That count leaves out Rb.", "The formation energy is relative to bcc Rb, bcc Na, ω-Zr (lower in r²SCAN+rVV10 than its usual form) and Cl₂ molecules.", "No moments survive from a start with parallel spins.", "The band gap is indirect, from a point near k = (0.19, 0.19, 0.36) to Γ. The least direct gap lies at Γ. Here k is in the reciprocal axes of the conventional cell."], "on_the_method": {"known_error": "On compounds with a large volume per atom in our tests, it missed measured formation enthalpies by 0.06 eV per atom and volumes by 1.7% on average. Its competing phases and elements may have used any of our builds. Put on one zero, their energies agreed within 0.13 meV per atom in nine of ten, but about one magnetic run in fifty ended in another state."}}, "run_times": {"relaxation_and_ground_state": ["The learned potential PET-MAD, first guess at the structure, which DFT may not use (18 atoms): 19 s on 4 vCPUs (AMD EPYC).", "r²SCAN+rVV10 single point (18 atoms, 32 k-points, spin-polarised): 5 s on 16 vCPUs (AMD EPYC).", "r²SCAN+rVV10 single point (18 atoms, 75 k-points): 16 s on 4 vCPUs (Intel Xeon).", "r²SCAN+rVV10 relaxation (18 atoms, 32 k-points, 6 steps): 16 s on 16 vCPUs (Intel Xeon).", "r²SCAN+rVV10 single point with band energies, 2 runs (18 atoms, 32 k-points): 11 s (bands at 29 k-points) and 18 s (bands at 24 k-points) on 16 vCPUs (Intel Xeon).", "Together these used 16 vCPU-minutes."]}}